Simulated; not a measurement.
{"formula": "MgSnP2O7", "space_group": "P-1", "property": "Mössbauer parameters", "of": {"nucleus": "119Sn"}, "method": {"name": "r²SCAN", "program": "dft", "known_error": "In our tests its isomer shifts missed 27 measured ones by 0.12 mm/s on average, and its splittings were typically a quarter off, and too large for tin(II)."}, "notes": ["The parameters are for atoms at rest. Velocities are for the γ ray of 23.87 keV. The splitting has the sign of eQVzz, for the excited level's tabulated quadrupole moment Q of −132 mb (Stone, IAEA, INDC(NDS)-0833, 2021).", "The isomer shift is against CaSnO₃ or SnO₂, from the density at the nucleus by a straight line that is fitted to the measured shifts of 27 sites. How well it ranks similar crystals hasn't been tested.", "Spin–orbit coupling is left out, which can move the gradients at and beside Sn. In our tests it moved some heavy elements' by next to nothing, and Bi's in Bi₂Se₃ by over half.", "Where the asymmetry is near 1, the signs and Vzz's axis say little.", "The remaining notes are on the crystal's structure and ground state.", "The gap in r²SCAN is typically 20 to 30% too narrow, by our tests."], "caution": "The crystal's structure or ground state is in some doubt; see the notes after the results.", "structure": {"cell": {"a": 6.602, "b": 6.859, "c": 7.032, "alpha": 76.25, "beta": 64.01, "gamma": 82.27}, "sites": [["Mg", "2i", 0.1799, 0.1733, 0.3979], ["Sn", "2i", 0.383, 0.2878, 0.7761], ["P", "2i", 0.1521, 0.6463, 0.1912], ["P", "2i", 0.2842, 0.8139, 0.7167], ["O", "2i", 0.0876, 0.3315, 0.6399], ["O", "2i", 0.1106, 0.9188, 0.6328], ["O", "2i", 0.1333, 0.7136, 0.9604], ["O", "2i", 0.2467, 0.4332, 0.1937], ["O", "2i", 0.2978, 0.7959, 0.1969], ["O", "2i", 0.4148, 0.6494, 0.5914], ["O", "2i", 0.4548, 0.9454, 0.7155]], "relaxed_in": "r²SCAN", "starting_structure": "a calculated one from the Materials Project"}, "values": {"sites": {"Sn": {"isomer_shift_mm_per_s": 4.01, "quadrupole_splitting_mm_per_s": -1.21, "Vzz_1e21_V_per_m2": 12.8, "asymmetry": 0.95, "Vzz_axis": "at 90° to its shortest bond (to O)"}}}, "ground_state": {"method": "r²SCAN", "program": "dft", "energy_above_hull_meV_per_atom": 67, "magnetic_order": "none"}, "notes_on_the_results": {"notes": ["By Löwdin's projections, Sn's valence shell holds 1.85 s and 1.16 p electrons, of which the p orbital along the axis of Vzz holds 0.31 electrons, and the two across it 0.42 each on average. These counts move charge from anions to cations, so they compare only between sites with like neighbours, and to about 0.03 electron. In our tests an imbalance of under 0.2 electron followed the gradient poorly. In a few test crystals an s electron was worth about +3.6 mm/s of shift, and a p electron −0.4.", "The remaining notes are on the crystal's structure and ground state.", "Another structure of this formula, one from the Materials Project in space group P2_1/c, lies 30 meV per atom below the crystal."]}, "run_times": {"this_property": ["r²SCAN single point with electric field gradients (22 atoms, 150 k-points): 11 s on 16 vCPUs (AMD EPYC).", "r²SCAN single point (22 atoms, 150 k-points): 19 s on 16 vCPUs (AMD EPYC).", "Together these used 8.0 vCPU-minutes."]}}